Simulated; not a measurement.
{"formula": "C24H18Cl4Mn2N12", "space_group": "P-1", "property": "altermagnetism and spin splitting", "method": {"name": "r²SCAN+rVV10", "program": "dft", "known_error": "Its classing of a given order agreed with a second analysis for all 137 antiferromagnets in our tests, so it is as sure as the calculated order and structure."}, "notes": ["These values belong to the calculated collinear order, which may well not be the real one, and another order would have others.", "The remaining notes are on the crystal's structure and ground state.", "Without a U, the gap in r²SCAN+rVV10 of a compound with moments on an open d shell can be several times too narrow.", "r²SCAN+rVV10 can choose the wrong magnetic order, or give one to a crystal that really has none."], "structure": {"cell": {"a": 6.875, "b": 7.359, "c": 14.989, "alpha": 100.59, "beta": 88.78, "gamma": 112.67}, "sites": [["Mn", "2i", 0.0927, 0.0059, 0.3021], ["C", "2i", 0.0137, 0.3331, 0.0863], ["C", "2i", 0.067, 0.2944, 0.1673], ["C", "2i", 0.0736, 0.95, 0.5027], ["C", "2i", 0.1377, 0.8255, 0.9716], ["C", "2i", 0.16, 0.0335, 0.8741], ["C", "2i", 0.2452, 0.2374, 0.8518], ["C", "2i", 0.2648, 0.8488, 0.5899], ["C", "2i", 0.2594, 0.7754, 0.4292], ["C", "2i", 0.2662, 0.4331, 0.7473], ["C", "2i", 0.3276, 0.7567, 0.5121], ["C", "2i", 0.3957, 0.6003, 0.8081], ["C", "2i", 0.4394, 0.5705, 0.8931], ["N", "2i", 0.019, 0.8889, 0.8126], ["N", "2i", 0.135, 0.9438, 0.5853], ["N", "2i", 0.1338, 0.8742, 0.4242], ["N", "2i", 0.1876, 0.2516, 0.7692], ["N", "2i", 0.2249, 0.0089, 0.9522], ["N", "2i", 0.3657, 0.3887, 0.9147], ["H", "2i", 0.0875, 0.482, 0.0709], ["H", "2i", 0.1802, 0.41, 0.2177], ["H", "2i", 0.1927, 0.8083, 0.036], ["H", "2i", 0.2225, 0.4425, 0.6797], ["H", "2i", 0.3071, 0.7138, 0.3652], ["H", "2i", 0.3201, 0.8497, 0.6574], ["H", "2i", 0.4292, 0.6769, 0.5163], ["H", "2i", 0.4603, 0.748, 0.7908], ["H", "2i", 0.464, 0.3064, 0.0541], ["Cl", "2i", 0.3235, 0.8706, 0.2145], ["Cl", "2i", 0.3167, 0.3406, 0.3716]], "relaxed_in": "r²SCAN+rVV10", "starting_structure": "a measured one from the Crystallography Open Database"}, "values": {"is_altermagnet": false, "largest_spin_moment_within_a_sphere_μB": 4.18}, "ground_state": {"method": "r²SCAN+rVV10", "program": "dft", "energy_above_hull_meV_per_atom": 230, "magnetic_order": "antiferromagnetic"}, "notes_on_the_results": {"notes": ["In the calculated order, spins are opposed in all of the Mn–Mn pairs at 6.05 Å and in all at 6.87 Å. The real crystal's pattern can be another.", "It isn't an altermagnet, since a translation takes one spin's atoms to the other's, which makes the two spins' bands the same at every k-point. None of the orders that were searched is one."]}}